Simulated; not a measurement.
{"formula": "C13H8N2O5", "space_group": "P-1", "property": "effective masses", "method": {"name": "r²SCAN+rVV10 without spin–orbit coupling or phonons, as the bare bands' conductivity masses, averaged over each edge's carriers at 300 K", "program": "The DFT code and BoltzTraP2 26.3.1"}, "notes": ["A carrier's mass is the harmonic mean over directions.", "The distance to the next band is the least at one k-point, among the states within 0.1 eV of the edge.", "A density-of-states mass gives the effective density of states at 300 K, and can lie under the conductivity mass where a band isn't parabolic.", "Coordinates of k are in the reciprocal axes of the conventional cell.", "The remaining notes are on the crystal's structure and ground state.", "In a crystal of molecules, the gap in r²SCAN+rVV10 was typically 35 to 45% narrower than by G₀W₀ in our tests."], "caution": "Some of these results are doubtful; see the notes after them.", "structure": {"cell": {"a": 7.375, "b": 7.867, "c": 10.361, "alpha": 76.57, "beta": 85.62, "gamma": 69.96}, "sites": [["C", "2i", 0.0014, 0.0419, 0.2571], ["C", "2i", 0.0451, 0.2048, 0.2132], ["C", "2i", 0.0827, 0.8936, 0.1942], ["C", "2i", 0.1255, 0.9852, 0.6266], ["C", "2i", 0.1722, 0.2121, 0.1078], ["C", "2i", 0.2049, 0.9078, 0.0866], ["C", "2i", 0.252, 0.0678, 0.0428], ["C", "2i", 0.3067, 0.833, 0.6107], ["C", "2i", 0.3389, 0.4377, 0.4243], ["C", "2i", 0.3911, 0.6825, 0.7145], ["C", "2i", 0.4011, 0.8492, 0.4888], ["C", "2i", 0.4251, 0.2863, 0.5261], ["C", "2i", 0.4338, 0.4514, 0.3035], ["H", "2i", 0.0132, 0.6789, 0.7392], ["H", "2i", 0.0433, 0.7698, 0.2282], ["H", "2i", 0.2024, 0.5404, 0.4406], ["H", "2i", 0.2616, 0.7948, 0.0357], ["H", "2i", 0.3229, 0.6681, 0.8108], ["H", "2i", 0.3388, 0.9656, 0.4077], ["H", "2i", 0.3429, 0.0849, 0.9574], ["H", "2i", 0.372, 0.5667, 0.2217], ["O", "2i", 0.0826, 0.1353, 0.5476], ["O", "2i", 0.1225, 0.5202, 0.0994], ["O", "2i", 0.1856, 0.3968, 0.6726], ["O", "2i", 0.3576, 0.3756, 0.9843], ["O", "2i", 0.3973, 0.1242, 0.7381], ["N", "2i", 0.221, 0.3809, 0.0604], ["N", "2i", 0.329, 0.2686, 0.6546]], "relaxed_in": "r²SCAN+rVV10", "starting_structure": "a measured one from the Crystallography Open Database"}, "values": {"electron_mass_mₑ": 7.3, "electron_masses_by_direction_mₑ": {"at 20° from a": 5.2, "at 14° from [011]": 7.3, "at 16° from [1−11]": 12}, "electron_density_of_states_mass_mₑ": 8.0, "effective_density_of_conduction_states_at_300_K_per_cm3": 5.7e+20, "conduction_bottom_at": "zone-boundary point k = (0.5, 0.5, 0)", "distance_to_the_next_conduction_band_eV": 0.01, "hole_mass_mₑ": 24, "hole_masses_by_direction_mₑ": {"at 15° from a": 19, "at 19° from [1−10]": 25, "at 8° from the normal to the ab plane": 30}, "hole_density_of_states_mass_mₑ": 13, "effective_density_of_valence_states_at_300_K_per_cm3": 1.1e+21, "valence_top_at": "near k = (−0.36, 0.18, 0.47)", "distance_to_the_next_valence_band_eV": 0.01}, "ground_state": {"method": "r²SCAN+rVV10", "program": "dft", "energy_above_hull_meV_per_atom": 469, "magnetic_order": "none"}, "notes_on_the_results": {"notes": ["HSE06 puts the valence top at zone-boundary point k = (0.5, 0, 0), so the holes' masses may differ from these."], "on_the_method": {"known_error": "We have no test on crystals of molecules or on bands as narrow as its electrons' and holes', whose masses depend strongly on the functional, and whose real carriers often hop as small polarons."}}, "run_times": {"this_property": ["r²SCAN+rVV10 single point with band energies, 5 runs (56 atoms, 18 k-points): from 7 s (bands at 1 k-point) to 60 s (bands at 320 k-points) on 16 vCPUs (AMD EPYC), summing to 2.7 min.", "BoltzTraP2, band interpolation and Boltzmann transport (56 atoms, 9 bands, 317 irreducible k-points): 3 s on 4 vCPUs (AMD EPYC).", "Together these used 44 vCPU-minutes."]}}